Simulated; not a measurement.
{"formula": "RbSrTaO4", "space_group": "P2_1/m", "property": "relaxed structure and formation energy", "method": {"name": "r²SCAN", "program": "dft", "known_error": "On oxides and halides in our tests, it missed measured formation enthalpies by 0.07 eV per atom and volumes by 1% on average. Its competing phases and elements may have used any of our builds. Put on one zero, their energies agreed within 0.13 meV per atom in nine of ten, but about one magnetic run in fifty ended in another state."}, "notes": ["The values with spin–orbit coupling rest on a further run, with no atom moved. All the others leave it out.", "The hull is built from a list of measured and predicted phases of these elements, in the same method. Most of those were relaxed by a learned potential and then loosely by DFT, which in a few left the potential's cell as it was.", "In our tests the cohesive energies of 22 transition metals missed by 0.4 eV per atom on average, and a compound carries its elements' errors in proportion.", "A label such as O1 counts that element's sites, in the structure's order.", "The formation energy is relative to bcc Rb, fcc Sr (ferromagnetic in r²SCAN, unlike the real metal; the moments lower that metal by about 8 meV per Sr atom), bcc Ta and O₂ molecules.", "Our list of phases has no other structure of this formula, so none was compared.", "In a wide-gap oxide of Ti, V, Nb, Ta, Mo or W, the gap in r²SCAN is typically 0 to 15% below the measured edge of absorption, by our tests."], "structure": {"cell": {"a": 6.407, "b": 6.32, "c": 7.631, "beta": 105.38}, "sites": [["Rb", "2e", 0.2007, 0.25, 0.4252], ["Sr", "2e", 0.3032, 0.25, 0.9465], ["Ta", "2e", 0.7718, 0.25, 0.8379], ["O", "2e", 0.9617, 0.25, 0.0646], ["O", "2e", 0.9517, 0.25, 0.6835], ["O", "4f", 0.4183, 0.5225, 0.1825]], "relaxed_in": "r²SCAN", "before_relaxation": {"source": "a calculated one from the Alexandria database", "space_group": "P2_1/m", "cell": {"a": 6.486, "b": 6.445, "c": 7.79, "beta": 103}, "sites": [["Rb", "2e", 0.1883, 0.25, 0.4136], ["Sr", "2e", 0.3068, 0.25, 0.9465], ["Ta", "2e", 0.7816, 0.25, 0.8436], ["O", "2e", 0.9627, 0.25, 0.0646], ["O", "2e", 0.9665, 0.25, 0.6902], ["O", "4f", 0.4057, 0.5239, 0.1741]]}}, "values": {"formation_energy_eV_per_atom": -2.858, "energy_above_hull_meV_per_atom": 128, "cohesive_energy_eV_per_atom": 5.98, "band_gap_eV": 4.64, "gap_is_direct": false, "least_direct_gap_eV": 4.66, "density_g_per_cm3": 4.66, "volume_Å3_per_atom": 21.28, "magnetic_order": "none", "formation_energy_with_spin_orbit_eV_per_atom": -2.858, "band_gap_with_spin_orbit_eV": 4.63, "least_direct_gap_with_spin_orbit_eV": 4.65, "dimensions_of_bonding": 3, "is_polar": false, "nearest_neighbours_Å": {"Ta–O": 1.83, "Sr–O": 2.46, "Rb–O": 2.77}, "neighbours": {"Rb": "8 O at 2.77 to 3.62 Å", "Sr": "6 O at 2.46 to 2.67 Å", "Ta": "4 O (1 at 1.83, 1 at 1.85 and 2 at 1.86 Å) [TaO₄ tetrahedron, angles 101 to 117°]", "O1": "1 Ta at 1.83 Å, 1 Sr at 2.58 Å and 1 Rb at 2.77 Å", "O2": "1 Ta at 1.85 Å, 1 Sr at 2.59 Å and 3 Rb (1 at 2.85 and 2 at 3.35 Å)", "O3": "1 Ta at 1.86 Å, 2 Sr at 2.46 and 2.67 Å and 2 Rb at 3.12 and 3.62 Å"}, "shortest_distances_of_other_pairs_Å": {"Sr–Ta": 3.28, "Rb–Ta": 3.77, "Rb–Sr": 3.86, "Sr–Sr": 3.99}, "lowest_mixture_of_other_formulas": [{"formula": "Rb2SrTa2O7", "space_group": "I4/mmm", "share_of_atoms": 0.571, "formation_energy_eV_per_atom": -2.983, "structure_is_from": "OQMD"}, {"formula": "RbSr2TaO5", "space_group": "Immm", "share_of_atoms": 0.429, "formation_energy_eV_per_atom": -2.991, "structure_is_by_analogy": true}], "energy_above_that_mixture_meV_per_atom": 128}, "notes_on_the_results": {"notes": ["DFT reaches this structure both by itself and after a learned potential has taken the relaxation's first steps. No distortion of lower symmetry was looked for, except any that an order of spins or orbitals brings, so the crystal may be unstable against one.", "Through its 6 O, Sr shares edges with 2 Sr and 2 Ta, and corners with 2 Ta. Through its 4 O, Ta shares edges with 2 Sr, and corners with 2 Sr. That count leaves out Rb.", "No moments survive from a start with parallel spins.", "The band gap is indirect, from the zone-boundary point k = (0.5, 0, 0) to Γ. The least direct gap lies at Γ. Here k is in the reciprocal axes of the conventional cell."]}, "run_times": {"relaxation_and_ground_state": ["The learned potential PET-MAD, first guess at the structure, which DFT may not use (14 atoms): 16 s on 4 vCPUs (AMD EPYC).", "r²SCAN single point, 4 runs (14 atoms): from 14 s (24 k-points) to 32 s (120 k-points) on 4 vCPUs (Intel Xeon), summing to 86 s.", "r²SCAN relaxation (14 atoms, 36 k-points, 6 steps): 9 s on 16 vCPUs (Intel Xeon).", "r²SCAN relaxation (14 atoms, 3×3×3 k-mesh, 8 steps): 22 s on 4 vCPUs (Intel Xeon).", "r²SCAN single point with band energies (14 atoms, 30 k-points, bands at 100 k-points): 14 s on 16 vCPUs (Intel Xeon).", "r²SCAN single point with band energies (14 atoms, 30 k-points, bands at 21 k-points): 16 s on 4 vCPUs (Intel Xeon).", "r²SCAN+SOC single point with band energies (14 atoms, 24 k-points, bands at 15 k-points): 15 s on 16 vCPUs (Intel Xeon).", "Together these used 19 vCPU-minutes."]}}